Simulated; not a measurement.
{"formula": "Sc5Re2C7", "space_group": "Cmmm", "property": "optical response and colour of a metal", "method": {"name": "r²SCAN", "program": "dft", "known_error": "In our tests on 21 metals, its reflectance near 633 nm missed the measured one by 4 percentage points in the median, but by 19 to 28 in copper, TiN and AuAl₂, and in an earlier test by 38 in VN."}, "notes": ["The spectrum is that of independent particles, without local fields or spin–orbit coupling. The free electrons' damping isn't calculated, but taken as 0.1 eV. The transitions between bands are smeared by 0.1 eV, and their lifetimes, which would smooth peaks and dips, are left out.", "A reflectance is a flat surface's at normal incidence, and the colour is that of its mirror reflection in daylight. They and ε are means over polarisations. The film is free-standing and has that mean ε, and the sunlight is AM1.5G. The sphere is far smaller than the wavelength, and a value for a range is a mean over photon energy. The dip is the lowest clear local minimum from 390 to 750 nm, and its place is only rough.", "The lowest plasmon is taken as the first energy at which ε₁ rises through zero with an ε₂ under 2, or under 5 if that zero is sharp. The strongest peak of energy loss can lie far higher. Over 8 eV ε₁ often grazes zero, so the plasmon can be many eV wide, and another zero could have counted. Its energy hasn't been tested against measurement."], "values": {"unscreened_plasma_energy_of_free_electrons_eV": 2.97, "least_unscreened_plasma_energy_over_polarisations_eV": 1.15, "polarisation_of_plasmon_and_onset": "along a", "lowest_plasmon_eV": 20.55, "interband_onset_eV": null, "reflectance_percent": {"450 nm": 43, "550 nm": 42, "633 nm": 44, "650 nm": 43}, "permittivity_at_633_nm": {"ε1": 9.0, "ε2": 15}, "dip_in_reflectance": {"wavelength_nm": 530, "reflectance_percent": 42}, "interband_ε2": {"0.5 eV": 25, "0.75 eV": 19, "1 eV": 17, "1.25 eV": 16, "1.5 eV": 15, "2 eV": 15, "3 eV": 16, "5 eV": 7.4}, "colour_CIELAB": {"L*": 71, "a*": 2, "b*": -1, "C*": 2}, "sunlight_absorbed_by_an_opaque_piece_percent": 54, "daylight_through_a_10_nm_film_percent": 29, "width_of_hyperbolic_range_eV": 0.06, "absorption_of_a_small_sphere_in_water_um2_per_um3": {"400 to 700 nm": 12, "700 to 1350 nm": 5.8}, "mean_interband_ε2_from_800_to_2500_nm": 18}, "structure": {"cell": {"a": 7.772, "b": 13.658, "c": 3.215}, "sites": [["Sc", "2a", 0, 0, 0], ["Sc", "8q", 0.2105, 0.3717, 0.5], ["Re", "4i", 0, 0.2152, 0], ["C", "2b", 0.5, 0, 0], ["C", "4e", 0.25, 0.25, 0], ["C", "4g", 0.3269, 0, 0], ["C", "4j", 0, 0.1191, 0.5]], "relaxed_in": "r²SCAN", "starting_structure": "a calculated one from the Materials Project"}, "ground_state": {"method": "r²SCAN", "program": "dft", "energy_above_hull_meV_per_atom": 0, "magnetic_order": "none"}, "notes_on_the_results": {"notes": ["The free electrons' plasma energy is 2.97 eV (3.9 along a, 1.2 along b and 3.1 along c). The plasmon is given for light polarised along a, where the crystal conducts best. That polarisation's ε₁ first rises through zero at 1.01 eV, but with an ε₂ of 20 that is too damped to count as a plasmon. The lowest zero that is sharp, or has little loss, is the plasmon at 20.55 eV.", "For light polarised along a, the ε₂ of the transitions between bands is already over 1 at 0.3 eV, the lowest energy that is looked at, so no onset is given. A clear window, in which it stays under 1 just above the plasmon, is looked for only where the plasmon lies under 5 eV.", "At 633 nm, depending on the polarisation, it reflects 48% along a, 44% along b and 39% along c, a contrast of 9 points.", "The absorption of a small sphere of it in water has no strong, clear peak between 0.5 and 5 eV, but rises to 52 μm² per μm³ by 5 eV. The sphere's plasmon needs ε₁ near −3.5 and a small ε₂.", "From 0.3 eV, the lowest energy that is looked at, to 0.36 eV the crystal is hyperbolic: ε₁ is negative for one polarisation and positive for another, and in both larger in size than ε₂. The loss matters least at 0.31 eV, where ε is −106 + 100i along a, 16 + 15i along b and −61 + 60i along c. Its upper end is set by the negative ε₁, and just beyond it ε is −75 + 76i along a."]}, "run_times": {"this_property": ["r²SCAN single point with independent-particle optics (14 atoms, 336 k-points, 90 empty bands): 75 min on 4 vCPUs (AMD EPYC)."]}}